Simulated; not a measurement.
{"formula": "MoCoIr2", "space_group": "Cmcm", "property": "relaxed structure and formation energy", "method": {"name": "r²SCAN", "program": "dft", "known_error": "On magnetic metals in our tests, it missed measured formation enthalpies by 0.08 eV per atom and volumes by 2% on average. Its competing phases and elements may have used any of our builds. Put on one zero, their energies agreed within 0.13 meV per atom in nine of ten, but about one magnetic run in fifty ended in another state."}, "notes": ["A learned potential took the relaxation's first steps, and DFT finished it. No distortion of lower symmetry was looked for, except any that an order of spins or orbitals brings, so the crystal may be unstable against one.", "The values with spin–orbit coupling rest on a further run, with no atom moved and the spins started along c. All the others leave it out.", "The hull is built from a list of measured and predicted phases of these elements, in the same method. Most of those were relaxed by a learned potential and then loosely by DFT, which in a few left the potential's cell as it was.", "In our tests the cohesive energies of 22 transition metals missed by 0.4 eV per atom on average, and a compound carries its elements' errors in proportion.", "The states at the Fermi level are averaged over about 0.1 eV.", "The formation energy is relative to bcc Mo, ferromagnetic fcc Co (lower in r²SCAN than its usual form) and fcc Ir.", "Our list of phases has no other structure of this formula, so none was compared.", "r²SCAN puts the magnetic metals Cr, Fe and Co too low in energy beside many of their compounds, so one that has been made can seem unstable, most of all where that element is among its competing phases. In our tests, the formation energies of CoSb, Co₂P, Zr₂Co, HfCo₂, FeGe, FeSi and Cr₃Si lay about 0.1 to 0.2 eV per atom above measured ones, but those of Pt's alloys with Cr or Fe (CrPt₃, FePt, FePt₃ and Fe₃Pt) lay about as far below.", "r²SCAN can give a metal moments that are too large, or that the real one lacks, and can choose the wrong order."], "structure": {"cell": {"a": 5.42, "b": 9.347, "c": 4.303}, "sites": [["Mo", "4c", 0, 0.1708, 0.25], ["Co", "4c", 0, 0.6652, 0.25], ["Ir", "8g", 0.2458, 0.4109, 0.25]], "relaxed_in": "r²SCAN", "before_relaxation": {"source": "a calculated one from the Open Quantum Materials Database", "space_group": "Cmcm", "cell": {"a": 5.44, "b": 9.376, "c": 4.308}, "sites": [["Mo", "4c", 0, 0.1696, 0.25], ["Co", "4c", 0, 0.666, 0.25], ["Ir", "8g", 0.244, 0.4135, 0.25]]}}, "values": {"formation_energy_eV_per_atom": -0.238, "energy_above_hull_meV_per_atom": 33, "cohesive_energy_eV_per_atom": 6.39, "band_gap_eV": 0.0, "states_at_fermi_level_per_eV_per_atom": 0.52, "unenhanced_sommerfeld_coefficient_mJ_per_K2_per_mol_of_atoms": 1.23, "density_g_per_cm3": 16.43, "volume_Å3_per_atom": 13.62, "magnetic_order": "antiferromagnetic", "kind_of_order_is_decided_in_this_method": true, "net_moment_μB_per_formula_unit": 0.0, "formation_energy_with_spin_orbit_eV_per_atom": -0.238, "band_gap_with_spin_orbit_eV": 0.0, "states_at_fermi_level_with_spin_orbit_per_eV_per_atom": 0.54, "dimensions_of_bonding": 3, "is_polar": false, "nearest_neighbours_Å": {"Mo–Ir": 2.61, "Co–Ir": 2.63}, "neighbours": {"Mo": "8 Ir (2 at 2.61, 4 at 2.67 and 2 at 2.79 Å) and 4 Co (2 at 2.64 and 2 at 2.71 Å) [anticuboctahedron]", "Co": "8 Ir (4 at 2.63, 2 at 2.68 and 2 at 2.72 Å) and 4 Mo (2 at 2.64 and 2 at 2.71 Å) [anticuboctahedron]", "Ir": "4 Mo (1 at 2.61, 2 at 2.67 and 1 at 2.79 Å), 4 Co (2 at 2.63, 1 at 2.68 and 1 at 2.72 Å) and 4 Ir (1 at 2.66, 2 at 2.72 and 1 at 2.76 Å) [anticuboctahedron]"}, "shortest_distances_of_other_pairs_Å": {"Co–Co": 3.76, "Mo–Mo": 3.76}, "lowest_mixture_of_other_formulas": [{"formula": "MoIr2", "space_group": "Pnma", "share_of_atoms": 0.75, "formation_energy_eV_per_atom": -0.361, "structure_is_from": "Alexandria"}, {"formula": "Co", "share_of_atoms": 0.25}], "energy_above_that_mixture_meV_per_atom": 33}, "run_times": {"relaxation_and_ground_state": ["The learned potential PET-OMat, first guess at the structure, which DFT may not use (8 atoms): 11 s on 4 vCPUs (AMD EPYC).", "r²SCAN single point, 7 runs (8 atoms): from 12 s (420 k-points, light settings) to 25 s (420 k-points, spin-polarised, light settings) on 4 vCPUs (AMD EPYC), summing to 2.1 min.", "r²SCAN single point, 9 runs (spin-polarised): from 13 s (8 atoms, 864 k-points) to 26 s (16 atoms, 210 k-points, light settings) on 16 vCPUs (AMD EPYC), summing to 2.9 min.", "r²SCAN relaxation, 3 runs (spin-polarised): from 17 s (8 atoms, 360 k-points, 6 steps) to 25 s (16 atoms, 180 k-points, 5 steps) on 16 vCPUs (AMD EPYC), summing to 61 s.", "r²SCAN single point with band energies (16 atoms, 392 k-points, bands at 195 k-points, spin-polarised): 47 s on 16 vCPUs (AMD EPYC).", "r²SCAN single point with density of states (16 atoms, 108 k-points, 864-point k-mesh for the density of states, spin-polarised): 25 s on 16 vCPUs (AMD EPYC).", "r²SCAN+SOC single point with density of states (16 atoms, 108 k-points, 864-point k-mesh for the density of states): 1.9 min on 16 vCPUs (AMD EPYC).", "Together these used 2.0 vCPU-hours."]}}